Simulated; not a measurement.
{"formula": "Cr2N", "space_group": "P-31m", "property": "a calculation that gave no result", "of": {"calculation": "a swap", "settings": {"elements": "electronegative"}}, "method": {"name": "a swap, for the crystal as relaxed in r²SCAN", "program": "dft"}, "notes": ["Those differ slightly, which adds to the error of any difference between the runs, and can by itself fail a check.", "The remaining notes are on the crystal's structure and ground state.", "A real form can lie above another if it is made at high pressure or temperature. DFT can also misrank two forms, as r²SCAN puts rutile above anatase, and hcp Co above bcc.", "r²SCAN can give a metal moments that are too large, or that the real one lacks, and can choose the wrong order.", "r²SCAN puts the magnetic metals Cr, Fe and Co too low in energy beside many of their compounds, so this crystal's energy above the hull may be too high."], "caution": "The crystal's structure or ground state is in some doubt; see the notes after the results.", "structure": {"cell": {"a": 4.852, "c": 4.534}, "sites": [["Cr", "6k", 0.3353, 0, 0.2454], ["N", "1a", 0, 0, 0], ["N", "2d", "1/3", "2/3", 0.5]], "relaxed_in": "r²SCAN", "starting_structure": "a measured one from the Crystallography Open Database"}, "ground_state": {"method": "r²SCAN", "program": "dft", "energy_above_hull_meV_per_atom": 138, "magnetic_order": "antiferromagnetic"}, "notes_on_the_results": {"notes": ["The calculation didn't finish.", "The remaining notes are on the crystal's structure and ground state.", "Another structure of this formula, one built by analogy with a form of Mn₂N, in space group Pbcn, lies 11 meV per atom below the crystal.", "In its magnetic order, a distortion strains the crystal by up to 1.1% and shifts atoms by up to 0.08 Å, which is averaged out in the structure that is given."]}, "run_times": {"this_calculation": ["The learned potential PET-OMat, relaxations of a supercell with an antisite pair (72 atoms, 5 defect positions): 31 s on 16 vCPUs (AMD EPYC).", "r²SCAN relaxation in a fixed cell, with its SCF unconverged, 2 runs (72 atoms, 3×3×3 k-mesh, spin-polarised, 7 steps): 80 min to 1.9 h each on 16 vCPUs (AMD EPYC).", "r²SCAN relaxation in a fixed cell, out of memory (72 atoms, 3×3×3 k-mesh, spin-polarised): 4 s on 32 vCPUs (AMD EPYC).", "r²SCAN relaxation in a fixed cell (72 atoms, 3×3×3 k-mesh, spin-polarised, 25 steps): 2.6 h on 16 vCPUs (AMD EPYC).", "r²SCAN single point, 3 runs (spin-polarised): from 5 s (18 atoms, 108 k-points) to 2.6 min (72 atoms, 3×3×3 k-mesh) on 16 vCPUs (AMD EPYC), summing to 3.2 min.", "r²SCAN relaxation in a fixed cell, 4 runs (72 atoms, 3×3×3 k-mesh, spin-polarised): from 4.3 min (5 steps) to 21 min (26 steps) on 16 vCPUs (AMD EPYC), summing to 45 min.", "r²SCAN single point, with its SCF unconverged, 3 runs (72 atoms, 3×3×3 k-mesh, spin-polarised): 22 to 33 min each on 16 vCPUs (AMD EPYC), summing to 86 min.", "r²SCAN single point, 3 runs (72 atoms, 3×3×3 k-mesh, spin-polarised): 15 to 58 min each on 32 vCPUs, summing to 95 min.", "Together these used 180 vCPU-hours."]}}